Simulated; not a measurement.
{"formula": "SiC", "crystal": "3C-SiC", "space_group": "F-43m", "property": "how much a point defect lowers the lattice thermal conductivity", "of": {"defect": "Y on C's site", "site": "4c (0.25, 0.25, 0.25)", "charge": 2, "unpaired_electrons": 1, "masses_amu": {"Y": 88.9, "C": 12.0}, "1e20_per_cm3_as_percent_of_the_atoms": 0.1}, "method": {"programs": "VASP 6.6.1, with our own scripts for the relaxations and force constants", "steps": ["The defect's spin and starting structure were taken from a separate search of ours in VASP, among several structures. By that search's energies in r²SCAN, set against HSE06's band edges, this is its stable charge for Fermi levels from 1.1 to 1.74 eV above the valence-band top, in a gap of 2.23 eV.", "The aim was to relax it in r²SCAN in supercells of 64 and 216 sites, and in HSE06 and PBEsol in 64, in a uniform background charge, and to take its force constants from moving the nearby atoms by ±0.02 Å, for its scattering of phonons. The runs have a cutoff of 420 eV and one k-point, away from Γ, but for r²SCAN's relaxation in the small supercell, which has 4 symmetric ones."], "sites_in_the_supercells": {"small": 64, "large": 216}}, "no_result": "Its force constants in r²SCAN, in the small supercell, leave one distortion unstable, but relaxing along that gained under 1 meV. So either its well is too flat for these force constants to resolve, or the single k-point has softened it, and no harmonic scattering rates can be given.", "structure": {"host": {"cell_in_Å": {"r²SCAN": {"a": 4.354}, "HSE06": {"a": 4.344}, "PBEsol": {"a": 4.358}}, "sites_in_r²SCAN": [["Si", "4a", 0.0, 0.0, 0.0], ["C", "4c", 0.25, 0.25, 0.25]], "starting_structure": "a measured one from the Crystallography Open Database"}}, "notes": ["VASP prints its BRMIX warning once in a charged cell's first, rough run, since that starts from neutral atoms' density. That one is harmless."], "run_times": ["r²SCAN relaxation in VASP, 2 runs (64 atoms): 1,076 to 1,269 s each on 32 vCPUs (AMD EPYC, Intel Xeon).", "r²SCAN relaxation in VASP, 2 runs (64 atoms): 88 to 97 s each on 16 vCPUs (AMD EPYC, Intel Xeon).", "r²SCAN force constants in VASP, 2 runs (64 atoms): 2,275 to 2,454 s each on 16 vCPUs (AMD EPYC).", "the change in the force constants, and the supercell's stability: 2 s on 4 vCPUs (AMD EPYC)."]}